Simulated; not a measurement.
{"formula": "Ba2DyPaS6", "space_group": "P2_1/c", "property": "refractive index and optical absorption", "method": {"name": "r²SCAN+rVV10 by independent particles, moved to HSE06's gap, without excitons, local fields, phonons or spin–orbit coupling", "program": "our DFT code", "known_error": "We have no test with 4f electrons held in the core, and in our tests on 54 other crystals with direct gaps over 1.2 eV, it missed the refractive index measured below the gap by 3% on average."}, "notes": ["If p, d or f levels of Pa form a band edge, spin–orbit coupling mixes them, which can brighten a weak or forbidden transition, though not one that parity forbids, and can shrink the spread between polarisations. The 4f electrons of Dy are held in the core, so every transition from or to them is missing, and the real crystal can absorb light below these onsets. r²SCAN+rVV10 misplaces the f levels of Pa, so the transitions from or to them are unreliable.", "The onsets share the error of HSE06's gap. In our three tests on gaps that end in an empty f level, HSE06 without spin–orbit coupling lay 0 to 1.1 eV above the measured optical gap.", "Coordinates of k are in the reciprocal axes of the conventional cell.", "The remaining notes are on the crystal's structure and ground state.", "Few compounds of Pa have been made, so a missing competing phase is likelier than usual.", "Dy is calculated as trivalent, with its 4f electrons held in the core, so their moment and levels are left out. Its PAW file is pslibrary's, regenerated with an added f projector that was set by agreement with VASP.", "The gap in r²SCAN+rVV10 is usually too narrow, but the 4f levels that are left out, above all Pr's and Tb's, can really lie inside a wide gap, and make the real one narrower still.", "With spin–orbit coupling a gap in r²SCAN+rVV10 is usually too narrow, so it needn't be nearer the real one than the gap without.", "The ground state's values with spin–orbit coupling are our DFT code's without it, plus the changes that VASP finds in r²SCAN, since our DFT code can't add it with our PAW files that hold 4f electrons in the core."], "caution": "Some of these results are doubtful; see the notes after them.", "structure": {"cell": {"a": 7.173, "b": 7.435, "c": 12.552, "beta": 124.77}, "sites": [["Ba", "4e", 0.2331, 0.0616, 0.7495], ["Dy", "2a", 0, 0, 0], ["Pa", "2d", 0.5, 0, 0.5], ["S", "4e", 0.1599, 0.1988, 0.456], ["S", "4e", 0.2582, 0.7062, 0.4549], ["S", "4e", 0.3387, 0.0188, 0.2533]], "relaxed_in": "r²SCAN+rVV10", "starting_structure": "a calculated one from the Alexandria database"}, "values": {"refractive_index_at_long_wavelengths": 2.38, "electronic_permittivity": 5.64, "refractive_index_at_589_nm": 2.53, "refractive_index_at_589_nm_by_polarisation": {"at 17° from c": 2.52, "at 51° from a": 2.53, "along b": 2.54}, "birefringence_at_long_wavelengths": 0.012, "birefringence_at_589_nm": 0.014, "abbe_number": 11, "onset_of_direct_absorption_at_1_per_μm_eV": 3.24, "onset_above_band_gap_eV": 0.09, "onset_of_direct_absorption_at_10_per_μm_eV": 3.37, "direct_absorption_at_589_nm_per_μm": 0, "efficiency_of_an_ideal_solar_cell_0.5_μm_thick_by_direct_absorption_percent": 2.6}, "ground_state": {"method": "r²SCAN+rVV10", "program": "our DFT code", "energy_above_hull_meV_per_atom": 0, "magnetic_order_without_4f_moments": "none"}, "notes_on_the_results": {"notes": ["Every transition is moved up by 0.90 eV, which makes the least direct gap 3.18 eV, as in HSE06. The band gap in HSE06 is 3.15 eV, and without phonons nothing is absorbed between the two.", "The transition across r²SCAN+rVV10's least direct gap, at a point near k = (0.42, 0, −0.71), is weak: its Kane energy 2|p|²/m is 0.02 eV, as a mean over polarisations. That is summed over the 2 transitions within about 0.03 eV of the lowest. The first transition at that point whose mean Kane energy is 1 eV or more lies 2.05 eV higher.", "Some polarisation reaches 1 per μm at 3.23 eV, and at 3.31 eV all of them do, a spread of 0.09 eV. The first polarisation lies at 48° from a and the last at 19° from c, 57° apart. In between, the strongest absorption falls back to 1.6 per μm, at 3.29 eV.", "Up to 10 eV, the mean ε₂, smoothed by 0.1 eV, has peaks of 5.8 at 3.8 eV, 7.9 at 6.1 eV and 6.2 at 8.4 eV.", "Sunlight (AM1.5G) offers 1.2 mA/cm² above the band gap of 3.15 eV, of which a film 500 nm thick on a mirror, with no reflection at its front, absorbs 1.0. With only the radiative loss of a perfect absorber with that gap, a film's efficiency would be 2.6%.", "Spin–orbit coupling, which is left out, narrows the least direct gap by an estimated 0.23 eV, and may move the onsets by as much.", "The remaining notes are on the crystal's structure and ground state.", "The ground state's band edges weren't searched for again with spin–orbit coupling, so its gap with that may be too wide."]}, "run_times": {"this_property": ["Our DFT code, HSE06 single point with band energies (20 atoms, 24 k-points, bands at 9 k-points): 3.9 min on 32 vCPUs (Intel Xeon).", "Our DFT code, r²SCAN+rVV10 single point with independent-particle optics (20 atoms, 36 k-points, 18-point k-mesh for the optics, 232 bands, k·p interpolation between the k-points): 52 s on 16 vCPUs (Intel Xeon).", "Our DFT code, r²SCAN+rVV10 single point with independent-particle optics (20 atoms, 36 k-points, 1 k-point for the optics, 91 empty bands): 34 s on 16 vCPUs (Intel Xeon).", "Together these used 2.5 vCPU-hours."]}}